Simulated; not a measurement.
{"formula": "Cs5P5Se12", "space_group": "P-4", "property": "relaxed structure and ground state", "method": {"name": "r²SCAN+rVV10", "program": "dft", "in_general": "The crystal is relaxed with density functional theory in a plane-wave PAW code, using r²SCAN+rVV10, with spin. That is r²SCAN, a meta-GGA functional, with the nonlocal rVV10 term for dispersion forces. DFT starts from a learned potential's guess (PET-MAD or PET-OMat) where that lies near the starting structure, and from the starting structure too where the guess goes far. A few collinear magnetic orders are tried wherever a moment survives, and the relaxation keeps the starting symmetry unless such an order lowers it. All this is at 0 K, for perfectly ordered crystals, without zero-point energy, spin–orbit coupling or a Hubbard U."}, "structure": {"cell": {"a": 13.877, "c": 7.524}, "sites": [["Cs", "2e", 0, 0, 0.2478], ["Cs", "4h", 0.0334, 0.3239, 0.2541], ["Cs", "4h", 0.3141, 0.3455, 0.7299], ["P", "2g", 0, 0.5, 0.7555], ["P", "4h", 0.1132, 0.7444, 0.7469], ["P", "4h", 0.2016, 0.6066, 0.7328], ["Se", "4h", 0.0352, 0.314, 0.7487], ["Se", "4h", 0.1301, 0.5209, 0.9577], ["Se", "4h", 0.1487, 0.8231, 0.5071], ["Se", "4h", 0.151, 0.816, 0.9925], ["Se", "4h", 0.1629, 0.5335, 0.4888], ["Se", "4h", 0.3508, 0.6292, 0.782]], "relaxed_in": "r²SCAN+rVV10", "starting_structure": "a measured one from the Crystallography Open Database", "before_relaxation": {"space_group": "P-4", "cell": {"a": 13.968, "c": 7.546}, "sites": [["Cs", "2e", 0, 0, 0.2477], ["Cs", "4h", 0.0355, 0.324, 0.2544], ["Cs", "4h", 0.3124, 0.3453, 0.7288], ["P", "2g", 0, 0.5, 0.754], ["P", "4h", 0.1125, 0.7436, 0.7463], ["P", "4h", 0.1994, 0.6076, 0.7322], ["Se", "4h", 0.0355, 0.3129, 0.7479], ["Se", "4h", 0.1275, 0.5222, 0.9526], ["Se", "4h", 0.1473, 0.822, 0.5089], ["Se", "4h", 0.1492, 0.8144, 0.991], ["Se", "4h", 0.1651, 0.5356, 0.4867], ["Se", "4h", 0.3466, 0.6302, 0.7868]]}}, "values": {"volume_Å3_per_atom": 32.93, "density_g_per_cm3": 4.05, "formation_energy_eV_per_atom": -0.747, "cohesive_energy_eV_per_atom": 3.2, "band_gap_eV": 1.72, "least_direct_gap_eV": 1.86, "magnetic_order": "none"}, "measured": ["Measured at 292 K: a = 13.968 Å and c = 7.546 Å (Chung et al., Chemical Communications, 2007; COD 7102351). The relaxed volume is 1.6% smaller. In the measured cell, the relaxed fractional coordinates put every atom within 0.07 Å of its measured place."], "notes_on_the_results": {"notes": ["Relaxed Cs₅P₅Se₁₂: space group P-4, 44 atoms in the primitive cell, 32.93 Å³ per atom, 4.05 g/cm³", "Neighbours: Cs1 has 8 Se at 3.70 to 3.82 Å, 2 Cs at 3.73 and 3.79 Å and 2 P at 3.88 Å [2 more Se at 4.38 Å]. Cs2 has 10 Se at 3.62 to 3.85 Å. Cs3 has 10 Se at 3.69 to 4.44 Å [1 more Se at 4.68 Å]. P1 has 4 Se (2 at 2.38 and 2 at 2.63 Å). P2 has 3 Se (1 at 2.16, 1 at 2.17 and 1 at 2.21 Å), 1 P at 2.27 Å and 1 Cs at 3.88 Å. P3 has 3 Se (1 at 2.13, 1 at 2.17 and 1 at 2.29 Å) and 1 P at 2.27 Å. Se1 has 2 P at 2.21 and 2.63 Å (101° apart) and 3 Cs (1 at 3.72, 1 at 3.81 and 1 at 3.90 Å). Se2 has 2 P at 2.29 and 2.38 Å (85° apart) and 4 Cs (3 at 3.78 to 3.92 and 1 at 4.44 Å). Se3 and Se4 have 1 P at 2.16 to 2.17 Å and 5 Cs at 3.62 to 3.86 Å. Se5 has 1 P at 2.17 Å and 4 Cs at 3.69 to 3.85 Å. Se6 has 1 P at 2.13 Å and 3 Cs (1 at 3.76, 1 at 3.93 and 1 at 3.99 Å).", "Formation energy: −0.747 eV per atom, from bcc Cs (space group Im-3m), black P (space group Cmce; measured enthalpies usually start from red P or else from white P, which lies higher) and trigonal Se (space group P3_121).", "Magnetism: no moments survive from a start with parallel spins.", "Band gap (r²SCAN+rVV10): 1.72 eV, indirect, from Γ to M. The least direct gap is 1.86 eV, at Γ."]}, "run_times": {"this_calculation": ["The learned potential PET-MAD, first guess at the structure, which DFT may not use (44 atoms): 14 s on 4 vCPUs (AMD EPYC).", "r²SCAN+rVV10 single point, 2 runs (44 atoms): 24 s (8 k-points, spin-polarised) and 88 s (45 k-points) on 16 vCPUs.", "r²SCAN+rVV10 relaxation (44 atoms, 8 k-points, 7 steps): 71 s on 16 vCPUs (AMD EPYC).", "r²SCAN+rVV10 single point with band energies, 2 runs (44 atoms, 8 k-points): 41 s (bands at 10 k-points) and 69 s (bands at 45 k-points) on 16 vCPUs (AMD EPYC).", "Together these used 79 vCPU-minutes."]}}